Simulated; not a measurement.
{"formula": "Tl4PuO5", "space_group": "I4/m", "property": "relaxed structure and formation energy", "method": {"name": "r²SCAN+U (U = 1 eV on Pu)", "program": "dft", "known_error": "On 18 oxides and halides of Np and Pu in our tests, each left out of the fit of its elements' energies, it missed measured formation enthalpies by 0.04 eV per atom on average, but, partly against estimated enthalpies, it put some halides 0.05 to 0.27 too low."}, "notes": ["A learned potential took the relaxation's first steps, and DFT finished it. No distortion of lower symmetry was looked for, except any that an order of spins or orbitals brings, so the crystal may be unstable against one.", "The values with spin–orbit coupling rest on a further run, with no atom moved and the spins started along c. All the others leave it out.", "The hull is built from a list of measured and predicted phases of these elements, in the same method. Most of those were relaxed by a learned potential and then loosely by DFT, which in a few left the potential's cell as it was.", "The energies of the metals with a U, and of O₂, F₂ and Cl₂, each have a shift that is fitted to measured formation enthalpies.", "The density takes Pu's mass number as 244.", "A label such as O1 counts that element's sites, in the structure's order.", "The formation energy is relative to hcp Tl, Pu's fitted energy and O₂'s fitted energy.", "Our list of phases has no other structure of this formula, so none was compared.", "The moments on plutonium are the spins alone, without the orbital moment, which opposes the spin and is usually as large or larger. The real moments on plutonium, and their order, may be quite different, or they may vanish.", "Plutonium has no stable isotope, so this crystal is radioactive.", "Its gap is called direct or indirect in the zone of the magnetic cell, which is twice as large as the crystal's primitive cell and folds its bands.", "The formation energy isn't corrected for spin–orbit coupling.", "In our tests on NpO₂ and PuO₂, the gap in r²SCAN+U was 0.9 to 1.4 eV too narrow (against the measured gaps in McCleskey et al., J. Appl. Phys. 113, 013515, 2013).", "r²SCAN+U can choose the wrong magnetic order, or give one to a crystal that really has none."], "caution": "Some of these results are doubtful; see the notes after them.", "structure": {"cell": {"a": 9.263, "c": 4.486}, "sites": [["Tl", "8h", 0.2018, 0.4168, 0], ["Pu", "2a", 0, 0, 0], ["O", "2b", 0, 0, 0.5], ["O", "8h", 0.1443, 0.8379, 0]], "relaxed_in": "r²SCAN+U (U = 1 eV on Pu)", "before_relaxation": {"source": "a calculated one from the Alexandria database", "space_group": "I4/m", "cell": {"a": 9.67, "c": 4.344}, "sites": [["Tl", "8h", 0.1994, 0.4072, 0], ["Pu", "2a", 0, 0, 0], ["O", "2b", 0, 0, 0.5], ["O", "8h", 0.143, 0.8437, 0]]}}, "values": {"formation_energy_eV_per_atom": -1.546, "energy_above_hull_meV_per_atom": 91, "band_gap_eV": 1.01, "gap_is_direct": true, "least_direct_gap_eV": 1.01, "density_g_per_cm3": 9.85, "volume_Å3_per_atom": 19.24, "magnetic_order": "antiferromagnetic", "kind_of_order_is_decided_in_this_method": true, "net_moment_μB_per_formula_unit": 0.0, "band_gap_with_spin_orbit_eV": 0.91, "dimensions_of_bonding": 3, "is_polar": false, "nearest_neighbours_Å": {"Pu–O": 2.01, "Tl–O": 2.55}, "neighbours": {"Tl": "4 O (1 at 2.55, 2 at 2.63 and 1 at 2.87 Å) [TlO₄, all to one side, with angles of 66, 82, 114 and 117°]", "Pu": "6 O (4 at 2.01 and 2 at 2.24 Å) [PuO₆ octahedron, uneven bonds]", "O1": "2 Pu at 2.24 Å (180° apart) and 4 Tl at 2.87 Å", "O2": "1 Pu at 2.01 Å and 3 Tl (1 at 2.55 and 2 at 2.63 Å)"}, "shortest_distances_of_other_pairs_Å": {"Tl–Tl": 3.63, "Tl–Pu": 3.64}, "lowest_mixture_of_other_formulas": [{"formula": "Tl4O3", "space_group": "P2_1/m", "share_of_atoms": 0.7, "formation_energy_eV_per_atom": -0.791, "structure_is_from": "the Materials Project"}, {"formula": "PuO2", "space_group": "Fm-3m", "share_of_atoms": 0.3, "formation_energy_eV_per_atom": -3.613, "structure_is_from": "the Materials Project"}], "energy_above_that_mixture_meV_per_atom": 91}, "notes_on_the_results": {"notes": ["Through its 4 O, Tl shares edges with 2 Tl and 2 Pu, and corners with 5 Tl (Tl–O–Tl 90 to 180°) and 1 Pu. Through its 6 O, Pu shares edges with 8 Tl, and corners with 4 Tl and 2 Pu (Pu–O–Pu 180°).", "An order of the f orbitals strains the crystal by up to 0.4% and shifts atoms by up to 0.01 Å, which is averaged out in the structure that is given.", "Occupations of the f shells' natural orbitals, out of 1 for each spin, with U = 1 eV on Pu: Pu, majority 0.99 × 2, 0.55, 0.49, 0.24, 0.22, 0.19 and minority 0.31, 0.30, 0.19, 0.15, 0.13, 0.09, 0.01. These 5f orbitals are found without spin–orbit coupling, which would mix them, so the real states are combinations of them.", "The electrons with a U may settle in several states, and this is the lowest that a search found in this cell. The orbitals with a U have less symmetry than the starting structure, and the atoms were free to follow.", "Spin–orbit coupling changes the gap by at most a third, and on average narrows the direct gaps by under a third of the least one, so the bands are taken not to be inverted by it."]}, "run_times": {"relaxation_and_ground_state": ["The learned potential PET-OMat, first guess at the structure, which DFT may not use (10 atoms): 14 s on 4 vCPUs (AMD EPYC).", "r²SCAN+U single point, 15 runs: from 15 s (10 atoms, 48 k-points, spin-polarised) to 65 s (20 atoms, 18 k-points, spin-polarised, light settings) on 4 vCPUs, summing to 7.4 min.", "r²SCAN+U single point, 7 runs (spin-polarised): from 12 s to 34 s (both of those: 20 atoms, 60 k-points, light settings) on 16 vCPUs, summing to 2.8 min.", "r²SCAN+U search for the lowest filling of the orbitals, 3 runs (spin-polarised, light settings): from 39 s (20 atoms, 12 k-points) to 86 s (10 atoms, 24 k-points) on 4 vCPUs, summing to 2.8 min.", "r²SCAN+U relaxation, 4 runs (10 atoms, spin-polarised): from 24 s (108 k-points, 3 steps) to 88 s (81 k-points, 15 steps) on 16 vCPUs, summing to 3.1 min.", "r²SCAN+U single point with band energies, 3 runs (20 atoms, spin-polarised): from 14 s (18 k-points, bands at 13 k-points) to 57 s (96 k-points, bands at 104 k-points) on 16 vCPUs, summing to 2.1 min.", "r²SCAN+U+SOC single point with band energies, 2 runs (20 atoms, 18 k-points): 3.3 min (bands at 13 k-points) and 40 min (with a search for the band edges over many further k-points) on 16 vCPUs (Intel Xeon).", "Together these used 14 vCPU-hours."]}}